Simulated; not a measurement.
{"formula": "C9H21Cl2N3OPt", "space_group": "P-1", "property": "spin–orbit splittings at the band edges", "method": {"name": "r²SCAN with spin–orbit coupling", "program": "dft", "known_error": "In our tests on 11 semiconductors with no atom heavier than tellurium, r²SCAN's split-off energies were typically 5% under the measured ones (in Carrier and Wei, arXiv:cond-mat/0403409), while its gaps are usually too narrow, and its spin splittings have had only one test against measurement (Sakano et al., arXiv:1205.3005)."}, "notes": ["The bands, and so the gap, were made self-consistent with spin–orbit coupling, with no atom moved.", "The crystal has an inversion, which with time reversal keeps every level twofold, so no band's spins are split.", "Coordinates of k are in the reciprocal axes of the conventional cell.", "The remaining notes are on the crystal's structure and ground state.", "In a crystal of molecules, the gap in r²SCAN+rVV10 was typically 35 to 45% narrower than by G₀W₀ in our tests.", "With spin–orbit coupling a gap in r²SCAN+rVV10 is usually too narrow, so it needn't be nearer the real one than the gap without."], "structure": {"cell": {"a": 7.468, "b": 8.198, "c": 11.813, "alpha": 69.81, "beta": 83.62, "gamma": 85.17}, "sites": [["N", "2i", 0.0938, 0.2313, 0.3164], ["N", "2i", 0.2706, 0.8103, 0.5528], ["N", "2i", 0.3892, 0.8821, 0.9403], ["H", "2i", 0.034, 0.6118, 0.5279], ["H", "2i", 0.0443, 0.455, 0.0946], ["H", "2i", 0.0601, 0.3714, 0.8627], ["H", "2i", 0.1058, 0.4113, 0.6315], ["H", "2i", 0.1578, 0.4882, 0.2758], ["H", "2i", 0.1813, 0.2174, 0.2457], ["H", "2i", 0.1685, 0.2018, 0.3893], ["H", "2i", 0.2597, 1.0972, 0.9782], ["H", "2i", 0.1246, -0.0136, 0.9156], ["H", "2i", 0.221, 0.7209, 0.8177], ["H", "2i", 0.2346, 0.8421, 0.4661], ["H", "2i", 0.2189, 0.7131, 0.0717], ["H", "2i", 0.2928, 0.5167, 0.9167], ["H", "2i", 0.2944, 0.1187, 0.8214], ["H", "2i", 0.4464, 0.6327, 0.0581], ["H", "2i", 0.3974, 0.854, 0.5441], ["H", "2i", 0.3672, 0.571, 0.5412], ["H", "2i", 0.3907, 0.4124, 0.7478], ["H", "2i", 0.3875, 0.7923, 0.1297], ["H", "2i", 0.4894, 0.6114, 0.7192], ["H", "2i", 0.475, 0.0244, 0.2268], ["Pt", "2i", 0.0953, 0.9529, 0.6319], ["C", "2i", 0.035, 0.4187, 0.2842], ["C", "2i", 0.0484, 0.5137, 0.8365], ["C", "2i", 0.0922, 0.5511, 0.6146], ["C", "2i", 0.2345, 0.5816, 0.8305], ["C", "2i", 0.2601, 0.0298, 0.9127], ["C", "2i", 0.2791, 0.6171, 0.6058], ["C", "2i", 0.3599, 0.7467, 0.0569], ["C", "2i", 0.3603, 0.5522, 0.7273], ["C", "2i", 0.4775, 0.1346, 0.1409], ["O", "2i", 0.3659, 0.2593, 0.1236], ["Cl", "2i", 0.109, 0.8789, 0.2855], ["Cl", "2i", 0.3108, 0.1653, 0.5671]], "relaxed_in": "r²SCAN+rVV10", "starting_structure": "a measured one from the Crystallography Open Database"}, "values": {"r²SCAN_gap_without_the_coupling_eV": 3.09, "r²SCAN_gap_with_the_coupling_eV": 2.93, "valence_top_at": "zone-boundary point k = (0, 0.5, 0)", "conduction_bottom_at": "zone-boundary point k = (0.5, 0, 0.5)", "valence_spin_splitting_meV": 0, "valence_spin_splitting_coefficient_α_eV_Å": 0, "conduction_spin_splitting_meV": 0, "conduction_spin_splitting_coefficient_α_eV_Å": 0}, "ground_state": {"method": "r²SCAN+rVV10", "program": "dft", "energy_above_hull_meV_per_atom": 121, "magnetic_order": "none"}, "notes_on_the_results": {"notes": ["Without the coupling, the valence edge at the zone-boundary point k = (0, 0.5, 0) has three levels within 471 meV. With it, the second pair of levels there lies 328 meV lower than the first, and the third 545 meV lower. The closest fit to one threefold level has a split-off energy of 240 meV. That doesn't count as a value, since levels so far apart may be unrelated, and fit by chance.", "Without the coupling, the conduction edge isn't a threefold level that lies clear of the other bands, so it gets no split-off energy.", "The remaining notes are on the crystal's structure and ground state.", "Its volume ends 7% smaller than in the measured structure from which it began. The calculation leaves out thermal and zero-point expansion."]}, "run_times": {"this_property": ["r²SCAN single point, 2 runs (74 atoms): 9 s (18 k-points) and 20 s (72 k-points) on 16 vCPUs (Intel Xeon).", "r²SCAN single point with band energies, 2 runs (74 atoms, 18 k-points): 15 s (bands at 29 k-points) and 67 s (bands at 95 k-points) on 16 vCPUs (Intel Xeon).", "r²SCAN+SOC single point with band energies (74 atoms, 18 k-points, with a search for the band edges over many further k-points): 34 s on 16 vCPUs (Intel Xeon).", "Together these used 39 vCPU-minutes."]}}